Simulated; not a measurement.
{"material": "amorphous Ti₀.₉Al₀.₁O₁.₉₅ on Ga₂AsSb", "family": "amorphous insulators on silicon, germanium and other cubic channels", "design": {"channel": "Ga2AsSb", "host": "Ti", "guest": "Al", "share": 0.1, "nitrogen": 0}, "what": "one cell of amorphous Ti₀.₉Al₀.₁O₁.₉₅", "formula": "Al4Ti32O70", "method": "Quenched from the melt with the learned potential PET-MAD, which also gave the vibrations, and relaxed with its cell in r²SCAN (our DFT code). The gap with vibrations is from one snapshot, so its difference from the gap at rest is noisy. A gap is at Γ. It passes over one filled level for every 20 anions, and up to as many empty ones that are spread over fewer than ten atoms. The number of empty levels that are passed over is 1 in r²SCAN, 1 in HSE06, and in dielectric-dependent PBE0 1 at rest and 2 in the snapshot. So those four gaps may not all end on the same level. With 1 empty level passed over in each, and the same filled ones, the gaps would be 3.51, 4.71, 5.44 and 5.02 eV. Our DFT code is version 0.2.0, and VASP is version 6.6.1, in our patched build r10. PET-MAD gives forces in two ways, as the gradient of its energy and by a quicker direct prediction, which needn't agree with it. This cell was quenched with the gradient, and the glasses in the method's own check against measurements with the direct forces. The optical permittivity is from r²SCAN in VASP.", "check_against_measurements": {"summary": "This method failed its check, against internal photoemission from one group on 12 channels and photoemission from seven groups on silicon. Between channels, a change in the insulator's conduction edge over the channel's valence edge was 0.68 eV off (root mean square), where 0.5 was allowed and predicting no change gives 0.70. A change of insulator was 0.69 eV off for electrons, against 0.64, and 0.87 for holes, against 0.92. Without silica, both were about twice as far off as predicting no change. Against internal photoemission, the conduction edges of insulators other than silica lay 0.5 eV too low on silicon, on average, and 0.5 eV too high on germanium. Barriers for holes were 0.7 eV too high on average, and Al₂O₃'s and HfO₂'s on silicon 0.9 to 2.3 eV too high. Nine of the alloy channels weren't compared, SiGe among them. The channel's gap, which the barrier for electrons subtracts, is unchecked, as are the density, the permittivity and the bonds.", "properties": {}}, "caveats": ["By our own rule, a cell is partly crystallised if its cations' strongest Bragg peak is over half a perfect crystal's. Glassy ones have 0.15 to 0.4 of it, and some lie between.", "The hybrid's gaps of these glasses can miss those of real films by about 2 eV either way. Silica's is 9.9 eV against a measured 8.9 (Afanas'ev and Stesmans, 2000)."], "quench_ps": 13.8, "partly_crystallised": false, "density_g_cm3": 2.967, "optical_permittivity_zz": 4.07, "gap_ev": {"r2scan": 3.511, "hse06": 4.714, "dielectric_dependent_pbe0": 5.442, "dielectric_dependent_pbe0_with_vibrations": 5.212}, "cations": {"Al": {"anions_around": 4.5, "median_bond_angstrom": 1.791}, "Ti": {"anions_around": 5.0, "median_bond_angstrom": 1.889}}, "largest_force_left_ev_angstrom": 0.048, "structure_from_learned_potential": {"lattice_angstrom": [[11.599, 0.0, 0.0], [0.0, 11.599, 0.0], [0.0, 0.0, 11.599]], "sites_fractional": [["O", 0.8195, 0.4213, 0.2497], ["Ti", 0.5362, 0.1127, 0.5345], ["O", 0.399, 0.5761, 0.0918], ["O", 0.0235, 0.7469, 0.9069], ["Ti", 0.5376, 0.2578, 0.1547], ["Ti", 0.3148, 0.2521, 0.3621], ["Ti", 0.5184, 0.7362, 0.7746], ["Ti", 0.9573, 0.2287, 0.9836], ["Ti", 0.8993, 0.1009, 0.2839], ["Ti", 0.8106, 0.4904, 0.0987], ["O", 0.1035, 0.5244, 0.9487], ["O", 0.7424, 0.9008, 0.547], ["O", 0.0467, 0.7689, 0.6397], ["O", 0.5317, 0.4256, 0.8549], ["O", 0.6818, 0.0165, 0.7793], ["O", 0.8294, 0.8497, 0.9991], ["O", 0.942, 0.5312, 0.7409], ["Ti", 0.0051, 0.8362, 0.7738], ["O", 0.8425, 0.6302, 0.1666], ["O", 0.4333, 0.9094, 0.0653], ["O", 0.9577, 0.3198, 0.8362], ["O", 0.0957, 0.9533, 0.8115], ["O", 0.4431, 0.771, 0.2303], ["Ti", 0.9013, 0.3893, 0.3771], ["O", 0.5225, 0.4478, 0.4617], ["O", 0.5288, 0.153, 0.8714], ["O", 0.0355, 0.9865, 0.277], ["O", 0.9965, 0.51, 0.4643], ["O", 0.1816, 0.0015, 0.0655], ["O", 0.0606, 0.3887, 0.3081], ["O", 0.8112, 0.0127, 0.3695], ["O", 0.4212, 0.2135, 0.4676], ["Ti", 0.8342, 0.4869, 0.6216], ["Ti", 0.4565, 0.0328, 0.8029], ["Ti", 0.7764, 0.0262, 0.6516], ["O", 0.2478, 0.5289, 0.2896], ["O", 0.8464, 0.8409, 0.21], ["O", 0.0071, 0.7519, 0.3971], ["O", 0.4808, 0.6526, 0.9082], ["Ti", 0.1781, 0.0353, 0.2127], ["O", 0.3116, 0.0639, 0.8477], ["Ti", 0.4284, 0.7426, 0.0534], ["O", 0.3911, 0.339, 0.2678], ["O", 0.6687, 0.7733, 0.3887], ["O", 0.673, 0.7587, 0.8337], ["O", 0.9143, 0.3845, 0.0321], ["O", 0.5245, 0.2963, 0.6463], ["Ti", 0.1735, 0.0463, 0.9116], ["Al", 0.6819, 0.9323, 0.3913], ["O", 0.2767, 0.7432, 0.0019], ["Ti", 0.9068, 0.7189, 0.0546], ["Ti", 0.7367, 0.8868, 0.8679], ["Ti", 0.967, 0.4774, 0.8846], ["O", 0.1788, 0.6081, 0.519], ["O", 0.3022, 0.9712, 0.2719], ["Ti", 0.2838, 0.6163, 0.6492], ["Ti", 0.6793, 0.1496, 0.918], ["O", 0.4547, 0.3721, 0.0715], ["Ti", 0.4542, 0.9582, 0.206], ["O", 0.3947, 0.7155, 0.6654], ["O", 0.2046, 0.3763, 0.114], ["Ti", 0.428, 0.373, 0.5539], ["Ti", 0.163, 0.6671, 0.9255], ["O", 0.2065, 0.6452, 0.781], ["O", 0.6169, 0.3106, 0.2785], ["O", 0.4788, 0.8765, 0.8228], ["Ti", 0.6437, 0.4449, 0.3564], ["Ti", 0.7168, 0.7448, 0.5409], ["O", 0.8496, 0.1352, 0.9367], ["O", 0.6084, 0.7055, 0.6334], ["Al", 0.6174, 0.3585, 0.7506], ["O", 0.6652, 0.9883, 0.9894], ["O", 0.9007, 0.2324, 0.3694], ["Ti", 0.5225, 0.5, 0.9848], ["Ti", 0.0116, 0.6672, 0.5243], ["O", 0.8964, 0.1137, 0.6808], ["Al", 0.105, 0.2974, 0.1955], ["Ti", 0.9877, 0.8283, 0.2621], ["Ti", 0.743, 0.9422, 0.119], ["O", 0.2567, 0.3629, 0.4601], ["O", 0.8873, 0.3426, 0.6089], ["O", 0.0428, 0.7536, 0.1382], ["O", 0.3535, 0.4764, 0.6452], ["Ti", 0.1602, 0.4839, 0.4054], ["O", 0.6056, 0.5708, 0.2772], ["O", 0.6251, 0.9175, 0.2318], ["Ti", 0.5922, 0.7259, 0.2409], ["O", 0.8586, 0.8883, 0.7557], ["O", 0.4725, 0.1166, 0.19], ["O", 0.6014, 0.7308, 0.0886], ["O", 0.8494, 0.6549, 0.5608], ["Al", 0.87, 0.2539, 0.7295], ["O", 0.4579, 0.0456, 0.6481], ["O", 0.1956, 0.1887, 0.2706], ["O", 0.6658, 0.4854, 0.0445], ["O", 0.6504, 0.2276, 0.0504], ["O", 0.5517, 0.0058, 0.4238], ["O", 0.7691, 0.4557, 0.4576], ["O", 0.7255, 0.2593, 0.7959], ["Ti", 0.3273, 0.4522, 0.164], ["O", 0.0046, 0.1969, 0.1456], ["O", 0.6859, 0.1284, 0.5712], ["O", 0.0987, 0.1769, 0.9301], ["O", 0.8066, 0.0748, 0.1575], ["O", 0.8713, 0.5858, 0.9652], ["O", 0.7043, 0.4697, 0.6948]]}, "structure_after_r2scan": {"lattice_angstrom": [[11.348, 0.405, -0.105], [0.405, 11.581, -0.583], [-0.105, -0.583, 11.794]], "sites_fractional": [["O", 0.8192, 0.4468, 0.2712], ["Ti", 0.5334, 0.1258, 0.5335], ["O", 0.3776, 0.5654, 0.0674], ["O", 0.9984, 0.7388, 0.9264], ["Ti", 0.5487, 0.2582, 0.1705], ["Ti", 0.3642, 0.1871, 0.3059], ["Ti", 0.5154, 0.7415, 0.7527], ["Ti", 0.9669, 0.2215, 0.9879], ["Ti", 0.9086, 0.0929, 0.2904], ["Ti", 0.8268, 0.4823, 0.1195], ["O", 0.1246, 0.5129, 0.9187], ["O", 0.7495, 0.9037, 0.5414], ["O", 0.0229, 0.7784, 0.6324], ["O", 0.5302, 0.4451, 0.8716], ["O", 0.6757, 0.0253, 0.778], ["O", 0.7873, 0.825, 0.9956], ["O", 0.929, 0.5484, 0.752], ["Ti", 0.9988, 0.8122, 0.7843], ["O", 0.789, 0.6477, 0.1645], ["O", 0.4406, 0.8844, 0.0718], ["O", 0.9419, 0.3257, 0.8604], ["O", 0.0853, 0.9295, 0.8278], ["O", 0.4783, 0.7915, 0.2615], ["Ti", 0.9153, 0.3953, 0.3823], ["O", 0.5175, 0.4492, 0.464], ["O", 0.5157, 0.1708, 0.8697], ["O", 0.0533, 0.98, 0.2686], ["O", 0.0012, 0.5047, 0.4808], ["O", 0.2032, 0.9994, 0.053], ["O", 0.0609, 0.4011, 0.3023], ["O", 0.8254, 0.0113, 0.3728], ["O", 0.4212, 0.219, 0.4534], ["Ti", 0.8179, 0.4873, 0.6351], ["Ti", 0.4683, 0.0448, 0.7864], ["Ti", 0.7742, 0.0289, 0.6562], ["O", 0.259, 0.5271, 0.2909], ["O", 0.8666, 0.8531, 0.1889], ["O", 0.985, 0.748, 0.3887], ["O", 0.4405, 0.6908, 0.8787], ["Ti", 0.168, 0.0578, 0.193], ["O", 0.318, 0.0345, 0.8299], ["Ti", 0.41, 0.7263, 0.0258], ["O", 0.3949, 0.3234, 0.2561], ["O", 0.6927, 0.7751, 0.3693], ["O", 0.6707, 0.7267, 0.8142], ["O", 0.9593, 0.3634, 0.0888], ["O", 0.5081, 0.3047, 0.6443], ["Ti", 0.1832, 0.0291, 0.9032], ["Al", 0.6964, 0.9338, 0.3813], ["O", 0.2476, 0.7493, 0.0213], ["Ti", 0.8889, 0.7172, 0.0654], ["Ti", 0.7061, 0.8722, 0.8568], ["Ti", 0.9758, 0.4814, 0.8745], ["O", 0.1726, 0.6256, 0.516], ["O", 0.3158, 0.0159, 0.2682], ["Ti", 0.2666, 0.6441, 0.652], ["Ti", 0.6753, 0.1555, 0.9134], ["O", 0.4773, 0.3769, 0.0885], ["Ti", 0.4644, 0.9374, 0.2147], ["O", 0.3701, 0.7482, 0.6639], ["O", 0.2083, 0.3714, 0.1052], ["Ti", 0.4129, 0.3864, 0.5467], ["Ti", 0.15, 0.6669, 0.93], ["O", 0.1708, 0.6864, 0.7813], ["O", 0.6397, 0.3042, 0.2918], ["O", 0.526, 0.8909, 0.8102], ["Ti", 0.6449, 0.4436, 0.3722], ["Ti", 0.7121, 0.7515, 0.5254], ["O", 0.8486, 0.1417, 0.9378], ["O", 0.5907, 0.7233, 0.6022], ["Al", 0.6011, 0.3691, 0.7533], ["O", 0.6621, 0.0003, 0.9822], ["O", 0.9196, 0.2364, 0.3654], ["Ti", 0.536, 0.4954, 0.0152], ["Ti", 0.9977, 0.6719, 0.516], ["O", 0.8972, 0.1092, 0.6957], ["Al", 0.0967, 0.3094, 0.178], ["Ti", 0.0015, 0.822, 0.2615], ["Ti", 0.743, 0.9563, 0.1082], ["O", 0.2582, 0.3843, 0.4727], ["O", 0.8809, 0.3437, 0.6379], ["O", 0.038, 0.7141, 0.1471], ["O", 0.3561, 0.5097, 0.6496], ["Ti", 0.17, 0.4861, 0.4053], ["O", 0.5956, 0.5658, 0.2885], ["O", 0.6435, 0.9244, 0.2197], ["Ti", 0.6169, 0.6975, 0.2308], ["O", 0.846, 0.8733, 0.7741], ["O", 0.487, 0.1196, 0.2069], ["O", 0.5682, 0.6598, 0.0764], ["O", 0.8368, 0.6524, 0.5613], ["Al", 0.86, 0.2545, 0.7452], ["O", 0.4562, 0.0571, 0.636], ["O", 0.2061, 0.2079, 0.2559], ["O", 0.6952, 0.4455, 0.0553], ["O", 0.6509, 0.2175, 0.0575], ["O", 0.5605, 0.0123, 0.417], ["O", 0.7707, 0.4461, 0.4735], ["O", 0.7124, 0.2673, 0.8019], ["Ti", 0.3261, 0.4482, 0.1612], ["O", 0.0376, 0.1671, 0.1376], ["O", 0.6869, 0.1347, 0.581], ["O", 0.1047, 0.1671, 0.9176], ["O", 0.8192, 0.0818, 0.1623], ["O", 0.8912, 0.5611, 0.9947], ["O", 0.682, 0.4768, 0.6989]]}, "run_times": ["r²SCAN and HSE06 on the channel's crystal in our DFT code (8 atoms): 91 s on 16 vCPUs (AMD EPYC).", "melt and quench of the insulator on the channel with PET-MAD, 10 runs (262 atoms): 680 to 1,458 s each on 16 vCPUs (AMD EPYC, Intel Xeon).", "r²SCAN relaxation of the stack in our DFT code, 10 runs (262 atoms): 291 to 994 s each on 16 vCPUs (AMD EPYC, Intel Xeon).", "melt, quench and vibrations of the glass with PET-MAD, on its energy's gradient, 6 runs (106 atoms): 1,972 to 2,192 s each on 4 vCPUs (Intel Xeon).", "r²SCAN relaxation of the glass in our DFT code, 6 runs (106 atoms): 150 to 600 s each on 16 vCPUs (AMD EPYC).", "levels of the glass in our DFT code, once with HSE06 and twice with dielectric-dependent PBE0, 6 runs (106 atoms): 259 to 404 s each on 16 vCPUs (AMD EPYC)."]}